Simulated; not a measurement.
{"formula": "BaMg2Zn2Ge2", "space_group": "R-3m", "property": "plasma frequency and Fermi velocity", "method": {"name": "r²SCAN", "program": "The DFT code and BoltzTraP2 26.3.1", "known_error": "In our tests on 28 metals, its plasma frequencies missed the measured ones by 13% in the median and were mostly too high, most of all in the magnets Fe and FeSn, at 1.7 and 2.6 times the measured."}, "notes": ["BoltzTraP2 interpolated the bands from 144 irreducible k-points. The sums over the Fermi surface are at 300 K, without spin–orbit coupling. The plasma frequency is Drude's, unscreened. All electrons are taken to have one mean free path λ, which isn't calculated. Correlations that make electrons heavier are left out."], "values": {"plasma_frequency_eV": 3.62, "rms_fermi_velocity_1e5_m_per_s": 6.88, "resistivity_times_mean_free_path_1e-16_ohm_m2": 28.7, "lowest_plasma_frequency_eV": 2.78, "highest_plasma_frequency_eV": 3.97, "resistivity_times_mean_free_path_along_best_axis_1e-16_ohm_m2": 24.8, "resistivity_times_mean_free_path_along_worst_axis_1e-16_ohm_m2": 42.1}, "structure": {"cell": {"a": 4.486, "c": 26.263}, "sites": [["Ba", "3a", 0, 0, 0], ["Mg", "6c", 0, 0, 0.1403], ["Zn", "6c", 0, 0, 0.4476], ["Ge", "6c", 0, 0, 0.2483]], "relaxed_in": "r²SCAN", "starting_structure": "a calculated one from the Alexandria database"}, "ground_state": {"method": "r²SCAN", "program": "dft", "energy_above_hull_meV_per_atom": 102, "magnetic_order": "none"}, "notes_on_the_results": {"notes": ["The plasma frequency is 3.97 eV in the ab plane and 2.78 along c, with a root mean square of 3.62. On their own k-mesh, these sums have 0.23 states per eV and atom at the Fermi level.", "The resistivity times λ is 24.8 × 10⁻¹⁶ Ω m² in the ab plane and 42.1 along c, with a harmonic mean of 28.7."]}, "run_times": {"this_property": ["r²SCAN single point with band energies, 2 runs (7 atoms, 392 k-points): 18 s (bands at 66 k-points) and 23 s (bands at 144 k-points) on 4 vCPUs (AMD EPYC).", "r²SCAN single point with band energies (7 atoms, 392 k-points, bands at 320 k-points): 11 s on 16 vCPUs (AMD EPYC).", "BoltzTraP2, band interpolation and Boltzmann transport, 2 runs (7 atoms, 3 bands): 7 s (66 irreducible k-points) and 8 s (144 irreducible k-points) on 4 vCPUs (AMD EPYC).", "Together these used 6.7 vCPU-minutes."]}}